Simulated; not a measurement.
{"formula": "Ba5P5I3", "space_group": "C2/m", "property": "surface energy and work function", "of": {"face": "(2 0 -1)", "termination": "2 I, with I at 0.17 Å beneath it as cut"}, "method": {"name": "r²SCAN+rVV10 on a slab", "program": "dft", "known_error": "In our r²SCAN tests, work functions were 0.2 eV too low on average and up to 0.7 (37 faces of 16 crystals), and five elements' mean surface energies within 21% of measurement; compounds' are untested."}, "notes": ["The surface stress is rough: in our test on one face of a metal, it went from 0.8 to 1.9 N/m with the mesh and the thickness.", "The cut breaks 11.5 Ba–I (3.53 to 3.75 Å) bonds per nm², for the two new faces together.", "The slab is bare and stoichiometric. A learned potential (PET-OMat) chose its cut and starting positions, from which r²SCAN+rVV10 relaxed it. A reconstruction may have been missed, and no other thickness was tried.", "The values leave out spin–orbit coupling."], "caution": "Some of these results are doubtful; see the notes after them.", "structure": {"cell": {"a": 42.621, "b": 4.548, "c": 9.428, "beta": 92.5}, "sites": [["Ba", "4i", 0.0413, 0, 0.3492], ["Ba", "4i", 0.0594, 0, 0.794], ["Ba", "4i", 0.2604, 0, 0.2243], ["Ba", "4i", 0.3422, 0, 0.9506], ["Ba", "4i", 0.3612, 0, 0.4155], ["P", "4i", 0.1303, 0, 0.8262], ["P", "4i", 0.1797, 0, 0.7835], ["P", "4i", 0.2093, 0, 0.9746], ["P", "4i", 0.436, 0, 0.4415], ["P", "4i", 0.4854, 0, 0.3959], ["I", "4i", 0.1245, 0, 0.2979], ["I", "4i", 0.29, 0, 0.605], ["I", "4i", 0.4494, 0, 0.932]], "relaxed_in": "r²SCAN+rVV10", "starting_structure": "a measured one from the Crystallography Open Database", "slab": {"atoms": 52, "thickness_A": 17.5, "surface_cell": {"a": 4.55, "b": 23.04, "gamma": 84.3}}}, "values": {"surface_energy_J_per_m2": 0.36, "work_function_eV": 4.26, "tensile_surface_stress_averaged_over_directions_N_per_m": 0.1, "outer_atoms_move_out_from_slab_middle_A": {"I": {"least": -0.3, "greatest": -0.12}}}, "ground_state": {"method": "r²SCAN+rVV10", "program": "dft", "energy_above_hull_meV_per_atom": 0, "magnetic_order": "none"}, "notes_on_the_results": {"notes": ["Relaxing moves I atoms by up to 1.0 Å, so the values are of a face that has rearranged, and may no longer end as it was cut.", "The atoms of so soft a crystal can stay where the learned potential left them, with forces under the limit, so the outer atoms' moves are unsure."]}, "run_times": {"this_property": ["The learned potential PET-OMat, first guess at the structure, which DFT may not use (26 atoms): 14 s on 4 vCPUs (Intel Xeon).", "The learned potential PET-OMat, screening and relaxations of candidate slabs, 4 runs: from 70 s (at most 112 atoms, 1 face) to 6.3 min (at most 112 atoms, 13 faces) on 16 vCPUs, summing to 12 min.", "r²SCAN+rVV10 relaxation in a fixed cell, 3 runs (cell with vacuum, 5 steps): from 55 s (26 atoms, 32 k-points) to 1.9 min (52 atoms, 16 k-points) on 16 vCPUs (AMD EPYC), summing to 4.4 min.", "r²SCAN+rVV10 single point, 6 runs: from 66 s (26 atoms, 72 k-points, cell with vacuum) to 3.0 min (26 atoms, 288 k-points) on 16 vCPUs, summing to 12 min.", "Together these used 7.5 vCPU-hours.", "These runs were for 3 cuts of its faces together."]}}